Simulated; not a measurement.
{"formula": "Y8As3PSe4", "space_group": "R-3m", "property": "relaxed structure and formation energy", "method": {"name": "r²SCAN", "program": "dft", "known_error": "On compounds other than oxides and halides in our tests, it missed measured formation enthalpies by 0.06 eV per atom and volumes by 1.6% on average. Its competing phases and elements may have used any of our builds. Put on one zero, their energies agreed within 0.13 meV per atom in nine of ten, but about one magnetic run in fifty ended in another state."}, "notes": ["A learned potential took the relaxation's first steps, and DFT finished it. No distortion of lower symmetry was looked for, except any that an order of spins or orbitals brings, so the crystal may be unstable against one.", "The hull is built from a list of measured and predicted phases of these elements, in the same method. Most of those were relaxed by a learned potential and then loosely by DFT, which in a few left the potential's cell as it was.", "In our tests the cohesive energies of 22 transition metals missed by 0.4 eV per atom on average, and a compound carries its elements' errors in proportion.", "The states at the Fermi level are averaged over about 0.1 eV.", "A label such as Y1 counts that element's sites, in the structure's order.", "The formation energy is relative to hcp Y (ferromagnetic in r²SCAN, unlike the real metal; the moments lower that metal by about 40 meV per Y atom), black As (not its usual form), black P (measured enthalpies usually start from red P or else from white P, which lies higher) and trigonal Se.", "Our list of phases has no other structure of this formula, so none was compared."], "structure": {"cell": {"a": 8.156, "c": 20.13}, "sites": [["Y", "6c", 0, 0, 0.2456], ["Y", "18h", 0.1639, 0.8361, 0.5778], ["As", "9d", 0.5, 0, 0.5], ["P", "3b", 0, 0, 0.5], ["Se", "3a", 0, 0, 0], ["Se", "9e", 0.5, 0, 0]], "relaxed_in": "r²SCAN", "before_relaxation": {"source": "a calculated one from the Alexandria database", "space_group": "R-3m", "cell": {"a": 8.174, "c": 20.199}, "sites": [["Y", "6c", 0, 0, 0.2458], ["Y", "18h", 0.1638, 0.8362, 0.5779], ["As", "9d", 0.5, 0, 0.5], ["P", "3b", 0, 0, 0.5], ["Se", "3a", 0, 0, 0], ["Se", "9e", 0.5, 0, 0]]}}, "values": {"formation_energy_eV_per_atom": -1.998, "energy_above_hull_meV_per_atom": 2, "cohesive_energy_eV_per_atom": 5.44, "band_gap_eV": 0.0, "states_at_fermi_level_per_eV_per_atom": 0.36, "unenhanced_sommerfeld_coefficient_mJ_per_K2_per_mol_of_atoms": 0.84, "density_g_per_cm3": 5.51, "volume_Å3_per_atom": 24.16, "magnetic_order": "none", "dimensions_of_bonding": 3, "is_polar": false, "nearest_neighbours_Å": {"Y–P": 2.79, "Y–As": 2.84, "Y–Se": 2.94}, "neighbours": {"Y1": "3 As at 2.84 Å and 3 Se at 2.94 Å [YAs₃Se₃ octahedron]", "Y2": "1 P at 2.79 Å, 2 As at 2.84 Å and 3 Se (2 at 2.94 and 1 at 2.99 Å) [YPAs₂Se₃ octahedron]", "As": "6 Y at 2.84 Å", "P": "6 Y at 2.79 Å", "Se1": "6 Y at 2.99 Å", "Se2": "6 Y at 2.94 Å"}, "shortest_distances_of_other_pairs_Å": {"Y–Y": 3.89}, "lowest_mixture_of_other_formulas": [{"formula": "Y2AsSe", "space_group": "R-3m", "share_of_atoms": 0.75, "formation_energy_eV_per_atom": -1.984, "structure_is_by_analogy": true}, {"formula": "Y2PSe", "space_group": "R-3m", "share_of_atoms": 0.25, "formation_energy_eV_per_atom": -2.048, "structure_is_by_analogy": true}], "energy_above_that_mixture_meV_per_atom": 2}, "notes_on_the_results": {"notes": ["Through its 3 As and 3 Se, Y1 shares edges with 12 Y, and corners with 6 Y (Y–As/Se–Y 180°). Through its 2 As, 1 P and 3 Se, Y2 shares edges with 12 Y, and corners with 6 Y (Y–P/As/Se–Y 180°).", "No lower state came from starting with parallel spins."]}, "run_times": {"relaxation_and_ground_state": ["The learned potential PET-MAD, first guess at the structure, which DFT may not use (16 atoms): 9 s on 4 vCPUs (Intel Xeon).", "r²SCAN single point, 2 runs (16 atoms): 11 s (108 k-points, light settings) and 20 s (3×3×3 k-mesh, spin-polarised) on 4 vCPUs (AMD EPYC).", "r²SCAN single point, 3 runs (16 atoms): from 7 s (108 k-points, spin-polarised, light settings) to 13 s (8×8×8 k-mesh) on 16 vCPUs (AMD EPYC), summing to 30 s.", "r²SCAN relaxation (16 atoms, 5×5×5 k-mesh, 4 steps): 9 s on 16 vCPUs (AMD EPYC).", "r²SCAN single point with band energies (16 atoms, 5×5×5 k-mesh, bands at 65 k-points): 14 s on 16 vCPUs (Intel Xeon).", "Together these used 17 vCPU-minutes."]}}